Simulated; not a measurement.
{"formula": "Ti10Ga6N", "space_group": "P-31m", "property": "magnetic moments under pressure", "method": {"name": "r²SCAN, from cells of slightly less and more volume with the shape and atoms relaxed, at 0 K", "program": "dft", "known_error": "In our tests of r²SCAN on three strongly magnetic metals, the net moment's fall with pressure was within 12% of the measured one in two of them, but three times too small in YFe₂, and in 29 crystals whose d ln m/d ln V was 1 or more, another meta-GGA found no magnetic order in half, and typically differed by a factor of two in the rest."}, "notes": ["The remaining notes are on the crystal's structure and ground state.", "r²SCAN can give a metal moments that are too large, or that the real one lacks, and can choose the wrong order."], "values": {"log_moment_slope_with_log_volume": 1.41, "hydrostatic_bulk_modulus_GPa": 133}, "structure": {"cell": {"a": 7.562, "c": 5.277}, "sites": [["Ti", "2c", "1/3", "2/3", 0], ["Ti", "2d", "1/3", "2/3", 0.5], ["Ti", "6k", 0.2298, 0, 0.2375], ["Ga", "6k", 0.3999, 0, 0.7446], ["N", "1a", 0, 0, 0]], "relaxed_in": "r²SCAN", "starting_structure": "a guess, made by putting other elements into another crystal's structure, and relaxing or resizing it with learned potentials"}, "ground_state": {"method": "r²SCAN", "program": "dft", "energy_above_hull_meV_per_atom": 4, "magnetic_order": "ferromagnetic"}, "notes_on_the_results": {"notes": ["With 2% less and more volume (steps of 0.02 in ln V), and the shape and atoms relaxed, in the same magnetic order, the pressure changes by +2.78 and −2.55 GPa, which is a bulk modulus of 133 GPa. Each 1% of volume changes a by 0.29% and c by 0.42%.", "The integral of the spin density's size, which is 0.24 μB per atom, changes by −2.75% when squeezed and by +2.90% when stretched, so d ln m/d ln V is 1.41. The net moment changes by −0.076 and +0.081 μB per formula unit."]}, "run_times": {"this_property": ["r²SCAN relaxation in a fixed cell, 5 runs (17 atoms, 490 k-points, spin-polarised): from 36 s (2 steps) to 82 s (3 steps) on 16 vCPUs (AMD EPYC), summing to 5.0 min."]}}